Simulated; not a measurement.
{"step": "AlCl* + H* → Al* + HCl*", "face": "RhAl(110)", "about": "Part of a network of reactions for the thermal atomic layer deposition of RhAl on itself. The slab was cut from the crystal at rev-vdW-DF2's lattice (a = 2.990 Å), and is 6.4 Å thick, with its lowest 50% of atoms held and Al and Rh outermost. In rev-vdW-DF2 it had the lowest surface energy of 8 endings of 5 low-index faces that aren't polar, each in its smallest cell, at chemical potentials midway between those of the film's equilibria with its two neighbouring solids. In rev-vdW-DF2's tests of this slab with Cl, CO and an adatom, a finer k-mesh than the energies' moved an energy of adsorption by up to 0.04 eV (2.3%), a wider cell (where the site was the same) by 0.009 eV (0.5%), and more held layers by 0.06 eV (3.7%), where the percentages are of those energies' mean size.", "method": "Plane-wave PAW DFT in our DFT code. rev-vdW-DF2 made the structures and vibrations, from starts that learned potentials proposed, and r²SCAN+rVV10, optB88-vdW and RPBE are single points on those structures. optB88-vdW is close kin to rev-vdW-DF2, so their agreement shows little, and RPBE has no dispersion, so it binds large fragments too weakly. A star marks what is adsorbed. Each fragment is alone in its cell on a clean face, where a film that grows is crowded and rough. Energies are electronic, with no zero-point energy unless they say so. The slab is Al32Rh32, with its lowest 32 atoms held, in a cell of 1.01 nm² by 22.5 Å, with a dipole correction. Its k-mesh is 2×2 shifted for structures and 3×3 for energies, which are extrapolated from a Gaussian smearing of 0.2 eV. Each energy had a search for lower electronic states. rev-vdW-DF2's also tested for a magnet, and the other methods have spin only where it found one. Wavenumbers are with the slab held still, so by the reduced mass the stretch of a bond to one of its atoms is too low, by up to about half where that atom is much the lighter. Reactants and products are each at their lowest found, and apart, from runs that aren't among those timed here. Atoms count as bonded within 1.22 times the sum of their covalent radii plus 0.1 Å, and hollows of different stacking aren't told apart.", "search": "The learned potential PET-MAD began 18 scans and 40 guesses with the bonds half made, and refined the lowest, which it also tried at 24 other places. Another learned potential climbed from 32 copies of the lowest tops. DFT tried 3 of the lowest paths, and a lower one may exist. Moves between sites and conformers are taken to be faster than the step. One calculator jumped between all these structures, which is the likely cause of any warning on its trajectory's energy.", "known_errors": ["Against 15 barriers of small molecules on Ru, Rh, Ir and NiAl, derived from measurements (three are those of functionals that match molecular beams, one of them RPBE), the mean absolute error was 0.41 eV (46% of the mean size) in rev-vdW-DF2, 0.50 (55%) in r²SCAN+rVV10, 0.35 (39%) in optB88-vdW and 0.16 (18%) in RPBE. On average rev-vdW-DF2 put the 7 from the gas 0.56 eV (77%) too low, the 5 splittings on the surface 0.29 eV (31%) too low and the 3 recombinations 0.28 eV (22%) too high. In rev-vdW-DF2, 29 differences between them of over 0.2 eV (0.87 on average) were 58% off, and 86% had the right sign. So rev-vdW-DF2 missed our pass mark (0.2 eV and 25%, with differences under 50% off and 85% right in sign). RPBE met it. Trends between faces are barely tested. No measured case had a halogen, a precursor or a large ligand, or was on Mo or a silicide.", "In all 26 whole reactions that were checked against tabulated enthalpies (of metal halides, carbonyls and RuO₄), all four methods put the way from the gaseous precursor to the film too far uphill, by a mean 1.6 to 1.9 eV a molecule (47% to 57% of the mean size). Their spread doesn't show this error, and how it's shared among the steps is unknown.", "A random 162 steps were searched again on PET-MAD alone, about three times as hard and from another seed. In rev-vdW-DF2 its top was over 0.1 eV lower (about 14% of a typical barrier) in 24, and that much higher in 11. Only 10 of the lower ones were converged saddles that lead to the products, and those were at most 0.5 eV lower.", "As a test of the program alone, VASP made r²SCAN+rVV10 single points on the same structures for 1099 steps of smaller fragments without spin. Its barriers differed from our DFT code's by a mean 0.004 eV (0.6% of their mean size), and by at most 0.03."], "outcome": "On the lowest proposed path DFT found no saddle, and its products relaxed straight back to the reactants. The path may rise further, so the barrier is a lower bound for it. The top is no stationary point: DFT relaxed it with its reacting coordinates held where PET-MAD's path was highest, and with springs on any other bond within the adsorbate that was about to part.", "top_above_the_reactants_eV": {"rev-vdW-DF2": 2.19, "r²SCAN+rVV10": 2.49, "optB88-vdW": 2.17, "RPBE": 2.27, "range": "0.32 eV, 14% of their mean size (0.32 eV without RPBE)"}, "reaction_energy_eV": {"rev-vdW-DF2": 2.29, "r²SCAN+rVV10": 2.58, "optB88-vdW": 2.27, "RPBE": 2.34, "range": "0.31 eV, 13% of their mean size (0.31 eV without RPBE)", "signs": "agree"}, "rates": {"about": "By transition-state theory, at kT/h over the highest in free energy of the top and the two sides, with no tunnelling, diffusion or count of equivalent paths. Where two fragments meet, a constant is per site, and is to be multiplied by both coverages. The adsorbate's atoms vibrate harmonically on a rigid slab, with imaginary modes and those under 50 cm⁻¹ raised to that, which understates the entropy of what is loosely bound.", "°C": [200, 300, 400], "forward": {"rev-vdW-DF2_zero_point_change_to_the_top_eV": -0.01, "rev-vdW-DF2_prefactor_over_the_top_at_300_°C_per_s": "1.2e+13", "log10_rate_constant_per_s": {"rev-vdW-DF2": [-10.3, -6.1, -3.2], "r²SCAN+rVV10": [-13.4, -8.7, -5.4], "optB88-vdW": [-10.1, -6.0, -3.1], "RPBE": [-11.1, -6.8, -3.8], "range": [3.3, 2.7, 2.3], "range_without_RPBE": [3.3, 2.7, 2.3]}}, "backward": {"rev-vdW-DF2_zero_point_change_to_the_top_eV": 0.0, "rev-vdW-DF2_prefactor_over_the_top_at_300_°C_per_s": "9.2e+11", "log10_rate_constant_per_s": {"rev-vdW-DF2": [13.0, 12.8, 12.7], "r²SCAN+rVV10": [13.0, 12.8, 12.7], "optB88-vdW": [13.0, 12.8, 12.7], "RPBE": [12.7, 12.6, 12.5], "range": [0.3, 0.2, 0.2], "range_without_RPBE": [0.0, 0.0, 0.0]}}}, "in_rev-vdW-DF2": {"apart": {"AlCl*": "Al to 2 Al and 2 Rh", "H*": "H to 1 Al and 2 Rh", "Al*": "Al to 2 Al and 2 Rh", "HCl*": "no bond to the slab"}, "along_the_path": {"before": {"eV_against_the_top_on_the_structures_mesh": -2.12, "parting_Al1–Cl2_Å": 2.1, "forming_Cl2–H3_Å": 4.72, "bonded": "Al to 2 Al and 2 Rh; H to 1 Rh"}, "top": {"eV_against_the_top_on_the_structures_mesh": 0.0, "parting_Al1–Cl2_Å": 4.06, "forming_Cl2–H3_Å": 1.34, "bonded": "Al to 2 Al and 2 Rh"}}, "at_the_top": {"bonds_to_the_slab_Å": {"Al1–Rh(s)": [2.39, 2.39], "Al1–Al(s)": [2.86, 2.9]}, "own_bonds_Å": {"Cl2–H3": 1.34}, "bader_charge_e": 0.92, "bader_charges_e": {"Al1": 1.04, "Cl2": -0.37, "H3": 0.25}, "work_function_eV": {"clean": 5.05, "with_it": 5.02}, "d_band_centre_of_the_bonded_atoms_when_clean_eV": -1.61, "largest_move_of_a_slab_atom_Å": 0.14, "wavenumbers_cm-1": "12i 20 74 142 205 224 294 316 2162", "structure_Å": "Al1 0.00 0.00 1.76; Cl2 3.52 -1.22 3.38; H3 3.84 -1.26 2.08; Al(s) -1.84 1.28 -0.08; Al(s) 1.75 -1.26 -0.11; Rh(s) 0.82 1.24 -0.10; Rh(s) -0.91 -1.21 -0.09"}}, "notes": ["In rev-vdW-DF2, r²SCAN+rVV10, optB88-vdW, RPBE the top lies below the reactants or the products, so the barrier is only the rise to the higher of those."], "run_times": ["a search for a fragment's poses with the learned potential PET-MAD (66 atoms): 91 s on 16 vCPUs (AMD EPYC).", "a search for a step's saddles with the learned potential PET-MAD (67 atoms): 943 s on 16 vCPUs (AMD EPYC).", "rev-vdW-DF2 search for a saddle and its ends in our DFT code, with the learned potential PET-MAD choosing the steps, 2 runs (67 atoms): 223 to 1,532 s each on 16 vCPUs (AMD EPYC, Intel Xeon).", "rev-vdW-DF2 relaxation of a slab in our DFT code (64 atoms): 21 s on 16 vCPUs (AMD EPYC).", "rev-vdW-DF2 single point on a slab in our DFT code, with a search for lower electronic states, 3 runs (64 to 67 atoms): 12 to 438 s each on 16 vCPUs (AMD EPYC, Intel Xeon).", "r²SCAN+rVV10 single point on a slab in our DFT code, with a search for lower electronic states, 2 runs (64 to 67 atoms): 55 to 392 s each on 16 vCPUs (AMD EPYC, Intel Xeon).", "optB88-vdW single point on a slab in our DFT code, with a search for lower electronic states, 2 runs (64 to 67 atoms): 19 to 43 s each on 16 vCPUs (AMD EPYC, Intel Xeon).", "RPBE single point on a slab in our DFT code, with a search for lower electronic states, 2 runs (64 to 67 atoms): 16 to 51 s each on 16 vCPUs (AMD EPYC, Intel Xeon).", "searches for saddles and their ends with a learned potential, and not DFT (67 atoms): 15 s on one shared H100.", "rev-vdW-DF2 force constants of an adsorbate by finite differences in our DFT code (67 atoms): 141 s on 16 vCPUs (AMD EPYC)."]}